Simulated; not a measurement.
{"formula": "Tm3Ru", "space_group": "Pnma", "property": "relaxed structure and formation energy", "method": {"name": "r²SCAN", "program": "our DFT code", "known_error": "On compounds of trivalent lanthanides with 4f in the core in our tests, it missed measured volumes by 1.5% and five formation enthalpies by 0.1 eV per atom on average. Its competing phases and elements may have used one too. Put on one zero, their energies agreed within 0.13 meV per atom in nine of ten, but about one magnetic run in fifty ended in another state."}, "notes": ["A learned potential took the relaxation's first steps, and DFT finished it. No distortion of lower symmetry was looked for, except any that an order of spins or orbitals brings, so the crystal may be unstable against one.", "The hull is built from a list of measured and predicted phases of these elements, in the same method. Most of those were relaxed by a learned potential and then loosely by DFT, which in a few left the potential's cell as it was.", "The states at the Fermi level are averaged over about 0.1 eV.", "A label such as Tm1 counts that element's sites, in the structure's order.", "Our list of phases has no other structure of this formula, so none was compared.", "Tm is calculated as trivalent, with its 4f electrons held in the core, so their moment and levels are left out. Its PAW file is pslibrary's, regenerated with an added f projector that was set by agreement with VASP."], "values": {"formation_energy_eV_per_atom": -0.386, "energy_above_hull_meV_per_atom": 0, "band_gap_eV": 0.0, "states_at_fermi_level_per_eV_per_atom": null, "unenhanced_sommerfeld_coefficient_mJ_per_K2_per_mol_of_atoms": null, "density_g_per_cm3": 10.14, "volume_Å3_per_atom": 24.88, "magnetic_order_without_4f_moments": null, "dimensions_of_bonding": 3, "is_polar": false, "nearest_neighbours_Å": {"Tm–Ru": 2.66}, "neighbours": {"Tm1": "2 Ru at 2.66 and 2.74 Å (137° apart) and 8 Tm at 3.43 to 3.63 Å", "Tm2": "3 Ru (1 at 2.80, 1 at 2.90 and 1 at 3.11 Å) and 10 Tm at 3.33 to 3.73 Å", "Ru": "8 Tm at 2.66 to 3.11 Å"}, "lowest_mixture_of_other_formulas": [{"formula": "Tm5Ru2", "space_group": "C2/c", "share_of_atoms": 0.875, "formation_energy_eV_per_atom": -0.423, "structure_is_from": "the Materials Project"}, {"formula": "Tm", "share_of_atoms": 0.125}], "energy_above_that_mixture_meV_per_atom": -16}, "structure": {"cell": {"a": 7.191, "b": 8.942, "c": 6.191}, "sites": [["Tm", "4c", 0.0431, 0.25, 0.1295], ["Tm", "8d", 0.1759, 0.064, 0.6694], ["Ru", "4c", 0.3859, 0.25, 0.9667]], "relaxed_in": "r²SCAN", "before_relaxation": {"source": "a calculated one from the Materials Project", "space_group": "Pnma", "cell": {"a": 7.208, "b": 8.946, "c": 6.2}, "sites": [["Tm", "4c", 0.0426, 0.25, 0.1293], ["Tm", "8d", 0.1755, 0.0639, 0.6694], ["Ru", "4c", 0.3852, 0.25, 0.9666]]}}, "notes_on_the_results": {"notes": ["The formation energy is relative to hcp Tm (with weak ferromagnetic 5d moments in r²SCAN; another order or stacking of that metal may lie slightly lower) and hcp Ru.", "The relaxed crystal is itself among the listed phases, one from the Materials Project, and the Materials Project or the COD lists a sample in its space group.", "Formation energies here have false steps from one lanthanide to the next. The energy above the hull mostly cancels these steps. These calculations overstate the lanthanides' contraction. In our r²SCAN tests against measured cells, insulators' volumes were typically 2% too large with Pr or Nd and 1 to 2% too small with Dy to Tm, against 0.5% too large with Y, La or Lu.", "No lower state came from starting with parallel spins.", "In r²SCAN the crystal came out without moments, but a metal with much Tm can have a lower state with weak 5d moments, as the element has. Its formation energy, and any height above the hull, would then be slightly too high."]}, "run_times": {"relaxation_and_ground_state": ["The learned potential PET-OMat, first guess at the structure, which DFT may not use (16 atoms): 9 s on 4 vCPUs (Intel Xeon).", "Our DFT code, r²SCAN single point, 2 runs (16 atoms): 20 s (90 k-points, light settings) and 34 s (24 k-points, spin-polarised) on 4 vCPUs (AMD EPYC).", "Our DFT code, r²SCAN single point, 3 runs (16 atoms): from 13 s (90 k-points, spin-polarised, light settings) to 18 s (240 k-points) on 16 vCPUs (AMD EPYC), summing to 47 s.", "Our DFT code, r²SCAN relaxation (16 atoms, 96 k-points, 6 steps): 32 s on 16 vCPUs (AMD EPYC).", "Our DFT code, r²SCAN single point with band energies (16 atoms, 120 k-points, bands at 135 k-points): 20 s on 16 vCPUs (AMD EPYC).", "Together these used 31 vCPU-minutes."]}}